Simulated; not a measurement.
{"formula": "Ca5(BO3)3F", "space_group": "Cm", "property": "point defect", "of": {"defect": "interstitial O"}, "method": {"name": "r²SCAN supercell at one k-point, searched from several starting structures in PBEsol, relaxed in VASP, given its energies by single points in our DFT code, corrected for its size, and set against HSE06's band edges", "program": "VASP 6.6.1 for the supercells' structures, with our DFT code for their energies, our DFT code for the band edges and the permittivity, and pydefect 0.10.1 for the correction", "known_error": "This sort of defect wasn't checked systematically, but donors' levels deeper than 0.1 eV were 0.4 eV from measured ones on average, and anion vacancies' 0.6 eV; formation energies were 0.5 eV off for Schottky and Frenkel pairs, nearly all in halides, and a like calculation of neutral oxygen vacancies was 0.8 eV off. All those tests but the oxygen vacancies' had VASP's energies for the supercells, and not our DFT code's. The cells weren't relaxed again in our DFT code, which would usually change the energies only slightly. A capture's relaxation and emission peak are more sensitive to that."}, "notes": ["Charges from +2 to −2 were calculated, in a supercell of 72 atoms whose images lie 9.7 Å apart. There, at one mean-value k-point, away from Γ, VASP relaxed 22 defect structures with PBEsol, and then, with r²SCAN, the best at each charge that the defect held. A relaxation stops, often at its first step in the second functional, once it is predicted to gain under 4 meV more in the first or 8 meV in the second, and that gain is counted. One that runs out of steps may have up to 50 meV left. The size correction (after Kumagai and Oba) uses a static permittivity of 7.2 to 14.9 by axis.", "The remaining notes are on the crystal's structure and ground state.", "The gap in r²SCAN is typically 20 to 30% too narrow, by our tests."], "caution": "Some of these results are doubtful; see the notes after them.", "values": {"host_band_gap_eV": 6.04, "stable_charges": [1, 0, -2], "transition_levels": [{"charges": "+1/0", "above_valence_band_eV": 0.78, "below_conduction_band_eV": 5.26}, {"charges": "0/-2", "above_valence_band_eV": 2.26, "below_conduction_band_eV": 3.78}], "formation_energy_with_fermi_level_at_valence_band_top_eV": {"+1": 1.61, "0": 2.39, "-1": 4.84, "-2": 6.92}, "formation_energy_with_fermi_level_in_mid_gap_eV": 0.87, "growth_for_these_energies": {"favours_the_defect": "most", "chemical_potentials_from_elements_at_0_K_eV": {"O": -1.1}, "in_equilibrium_with": ["O₂ gas at 1000 K and 1 bar"]}, "opposite_growth": {"chemical_potentials_from_elements_at_0_K_eV": {"O": -4.9}, "in_equilibrium_with": ["solid Ca₃(BO₃)₂ from the Materials Project", "solid CaO from the Materials Project", "solid CaB₆ from the Materials Project"], "adds_to_formation_energy_eV": 3.8}, "unpaired_electrons": {"+1": 1, "0": 0, "-2": 0}, "capture_of_a_carrier": {"charge_before": 0, "captures": "electron", "zero_phonon_line_eV": 3.59, "relaxation_energy_eV": null, "mean_phonon_energy_meV": null, "huang_rhys_factor": null, "classical_barrier_to_nonradiative_capture_eV": null, "emission_peak_if_radiative_eV": null, "emission_width_at_300_K_eV": null}}, "structure": {"cell": {"a": 8.122, "b": 16.041, "c": 3.534, "beta": 100.77}, "sites": [["Ca", "2a", 0, 0, 0], ["Ca", "4b", 0.112, 0.3824, 0.2933], ["Ca", "4b", 0.235, 0.1783, 0.6357], ["B", "2a", 0.3542, 0, 0.6758], ["B", "4b", 0.4194, 0.304, 0.0495], ["O", "2a", 0.1822, 0, 0.5869], ["O", "4b", 0.0569, 0.1453, 0.06], ["O", "4b", 0.2639, 0.3272, 0.8476], ["O", "4b", 0.4321, 0.2282, 0.2368], ["O", "4b", 0.4413, 0.0742, 0.7212], ["F", "2a", 0.7952, 0, 0.3928]], "relaxed_in": "r²SCAN", "starting_structure": "a measured one from the Crystallography Open Database"}, "ground_state": {"method": "r²SCAN", "program": "our DFT code", "energy_above_hull_meV_per_atom": 4, "magnetic_order": "none"}, "notes_on_the_results": {"notes": ["Aligned by the mean electrostatic potential, HSE06's valence-band top lies 0.81 eV below r²SCAN's, and its conduction-band bottom 0.34 eV above r²SCAN's, whose gap is 4.90 eV with the supercell's settings. Unless it is said below, a deep level stays put while those edges move, so its depth changes by that edge's shift.", "The formation energies and levels are from single points in our DFT code with r²SCAN, at the same k-point, on the structures that VASP relaxed: the perfect cell's and the defect's at charges of +2, +1, 0, −1 and −2. The elements' energies are our DFT code's too, as the chemical potentials are. The structures, the spins, the orbitals that decide which states count and the relaxation that follows a capture are VASP's. So are r²SCAN's own gap and band edges above, and the energy by which the perfect crystal traps a carrier, which therefore compares only roughly with the energies here.", "The level (0/−2) takes more than one electron at once (negative U), and there the charge −1 lies 0.19 eV higher.", "At a charge of −2, it has 2 B at 1.53 Å and 2 Ca at 2.34 Å. At a charge of 0, it has 1 O at 1.47 Å, and 3 O atoms have moved 0.7 to 0.9 Å off their sites. At a charge of +1, with one unpaired electron and 59% of the atoms' spin on three O, it has 1 O at 1.43 Å, and 4 O atoms have moved 0.6 to 0.8 Å off their sites.", "These energies put the crystal 4 meV per atom above its competing phases of other formulas, which is within the functional's error, so it is taken as level with them, which narrows the chemical potentials' range or fixes them. From its element at 0 K, whatever else that would form, it costs 1.10 eV less.", "At a charge of 0 the defect can capture an electron from the conduction-band bottom, which frees 3.59 eV. The energy that the atoms then give to phonons is uncertain, since before they move the captured carrier may lie partly in a band, so it isn't given, and nor is what follows from it. Any error in HSE06's gap passes into these energies. This capture is at the level (0/−1), 2.45 eV above the valence-band top and 3.59 eV below the conduction-band bottom. That isn't among the levels above, since the state at a charge of −1 misses being stable by 0.19 eV where it comes nearest. In that state, with one unpaired electron and 43% of the atoms' spin on one O, it has 2 B at 1.55 Å.", "With the Fermi level at the valence-band top, the formation energy is 3.04 eV at a charge of +2. By these runs that charge is never stable, and in a larger cell the defect may not keep it.", "F₂ and O₂ are taken as no richer than at 1000 K and 1 bar, and all else is at 0 K. With the Fermi level less than 2.58 eV below the conduction-band bottom its energy is below zero, so it would form until it had pushed the Fermi level back.", "The level (+1/0) lies inside r²SCAN's own valence band, and would leave the gap if it moved with that edge to HSE06's. By this method, the last hole at a charge of +1 is bound hardly more deeply, if at all, than one that traps itself in the perfect crystal, which gains 1.04 eV with its self-interaction avoided. So it may belong or pass to the host, and that charge may not be stable. Each charge's spin was chosen at a k-point that splits degenerate levels, and in PBEsol unless another came close there, so a higher one may be the true one. Only its likeliest places were calculated, so a lower one may have been missed. Only the nearest neighbours are listed, so longer bonds may be left out. HSE06 often makes so wide a gap too narrow, by a few tenths of an eV or, in the widest, by over 2 eV, so levels may lie further from one edge or both than is given, and one just inside the true gap may be missed. The edges' error also passes into the formation energies of charged states, and of those with a shallow or localised carrier."]}, "run_times": {"this_property": ["Our DFT code, r²SCAN single point (18 atoms, 48 k-points): 20 s on 4 vCPUs (Intel Xeon).", "Our DFT code, HSE06 single point with band energies (18 atoms, 24 k-points, bands at 1 k-point): 33 s on 16 vCPUs (AMD EPYC).", "Our DFT code, r²SCAN single point with band energies (18 atoms, 81 k-points, bands at 4 k-points): 35 s on 4 vCPUs (Intel Xeon).", "Our DFT code, r²SCAN DFPT Γ-point phonons, permittivity and Born charges with their ground state (18 atoms, 48 k-points, further k-points of its own for the field's response): 5 s on one H100 GPU.", "pydefect, finite-size charge corrections, 21 runs: 2 to 3 s each on 4 vCPUs, summing to 47 s.", "Our DFT code, r²SCAN single point, 6 runs (1 k-point): from 21 s (72 atoms) to 52 s (73 atoms, spin-polarised, charged cell) on 4 vCPUs (Intel Xeon), summing to 3.5 min.", "Its runs, timed or not, include those on the perfect crystal, and any on an element, but not those behind its hull of competing phases."]}}